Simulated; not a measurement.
{"formula": "Fe5O3F7", "space_group": "C2", "property": "magnetic ground state among collinear orders", "method": {"name": "r²SCAN+U (U = 2.5 eV on Fe)", "program": "dft", "known_error": "On oxides and halides with a U in our tests, it told rightly whether a magnet has a net moment or is an antiferromagnet in 158 of 184, missed measured ordered moments by 0.3 μB on average, and gave an order to 10 of 11 that really have none. Its competing phases and elements may have used any of our builds. Put on one zero, their energies agreed within 0.13 meV per atom in nine of ten, but about one magnetic run in fifty ended in another state."}, "notes": ["The moments are spins alone, and a site's is that within a sphere whose radius is about 0.4 of its atom's shortest bond.", "A label such as Fe1 counts that element's sites, in the structure's order.", "In our tests on five chlorides and bromides, the gap in r²SCAN with a U was up to 1.5 eV too narrow. We have tested no fluoride, whose gap may be several eV too narrow."], "caution": "Some of these results are doubtful; see the notes after them.", "values": {"magnetic_order": "ferrimagnetic", "kind_of_order_is_decided_in_this_method": true, "net_moment_μB_per_formula_unit": 0.0, "site_moments_μB": {"Fe1": 3.99, "Fe2": -3.91, "Fe3": 3.34, "Fe4": -3.83, "Fe5": -3.33, "Fe6": 3.85, "O1": -0.27, "O2": 0.23, "F3": -0.07, "F7": 0.06}, "list_of_orders": [{"order": "the ground state's order (spins opposed in none of the Fe2–Fe4 pairs at 3.03 Å, none of the Fe1–Fe6 pairs at 3.12 Å, all of the Fe5–Fe6 pairs at 3.36 Å, all of the Fe4–Fe6 pairs at 3.46 Å, all of the Fe2–Fe3 pairs at 3.72 Å, all of the Fe1–Fe5 pairs at 3.73 Å and none of the Fe2–Fe5 pairs at 6.24 Å)", "energy_meV_per_magnetic_atom": -125}, {"order": "spins opposed in half of the Fe2–Fe4 pairs at 3.03 Å, half of the Fe1–Fe6 pairs at 3.12 Å, half of the Fe5–Fe6 pairs at 3.36 Å, all of the Fe4–Fe6 pairs at 3.46 Å, half of the Fe2–Fe3 pairs at 3.72 Å, all of the Fe1–Fe5 pairs at 3.73 Å and none of the Fe2–Fe5 pairs at 6.24 Å", "energy_meV_per_magnetic_atom": -122}, {"order": "spins opposed in half of the Fe2–Fe4 pairs at 3.03 Å, half of the Fe1–Fe6 pairs at 3.12 Å, half of the Fe5–Fe6 pairs at 3.36 Å, all of the Fe4–Fe6 pairs at 3.46 Å, half of the Fe2–Fe3 pairs at 3.72 Å, all of the Fe1–Fe5 pairs at 3.73 Å and all of the Fe2–Fe5 pairs at 6.24 Å", "energy_meV_per_magnetic_atom": -122}, {"order": "parallel spins", "energy_meV_per_magnetic_atom": 0}]}, "structure": {"cell": {"a": 6.581, "b": 6.721, "c": 15.565, "beta": 89.79}, "sites": [["Fe", "2a", 0, 0, 0], ["Fe", "2b", 0, 0.4727, 0.5], ["Fe", "4c", 0.0014, 0.0224, 0.3942], ["Fe", "4c", 0.0263, 0.4905, 0.6931], ["Fe", "4c", 0.0287, 0.5003, 0.8989], ["Fe", "4c", 0.0214, 0.9971, 0.1997], ["O", "4c", -0.0017, 0.3115, 0.4003], ["O", "4c", 0.1791, 0.9986, 0.0979], ["O", "4c", 0.1964, 0.999, 0.2931], ["F", "2a", 0, 0.2941, 0], ["F", "2a", 0, 0.7055, 0], ["F", "4c", 0.0035, 0.7021, 0.599], ["F", "4c", 0.007, 0.2965, 0.7955], ["F", "4c", 0.0087, 0.7006, 0.7941], ["F", "4c", 0.2029, 0.0079, 0.5009], ["F", "4c", 0.2115, 0.9996, 0.9007], ["F", "4c", 0.2155, 0.0023, 0.7124]], "relaxed_in": "r²SCAN+U (U = 2.5 eV on Fe)", "starting_structure": "a calculated one from the Materials Project"}, "ground_state": {"method": "r²SCAN+U", "program": "dft", "energy_above_hull_meV_per_atom": 35}, "notes_on_the_results": {"notes": ["By their coarse meshes of k-points, the list's energies can be several meV off.", "Spins are parallel out to 3.29 Å, and opposed in all of the Fe5–Fe6 pairs at 3.33 Å and in all of the Fe3–Fe4 pairs at 3.39 Å. The pairs that F bridges at over 140° are Fe–F–Fe at 3.97 Å (147°), all opposed.", "This is the lowest state found from 91 collinear starts. The list's distances and energies, per Fe, are from rougher runs with fewer k-points, on the structure relaxed from parallel spins. With the two compared states relaxed and with the full k-points, this state lies 134 meV per Fe below parallel spins. The list leaves out further states, from −121 up.", "The electrons with a U may settle in several states, and this is the lowest that a search found in this cell."]}}